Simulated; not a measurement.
{"material": "amorphous Si₇₁Ba₂₉ oxide", "family": "silicate glasses and oxynitrides", "design": {"base": "Si", "second": "Ba", "second_percent": 29, "third": null, "third_percent": 0, "fourth": null, "fourth_percent": 0, "nitrogen": 0}, "nominal_atomic_percent": {"Ba": 10.7, "O": 63.1, "Si": 26.2}, "method": "One cell of this glass, which learned potentials quenched from the melt and DFT then relaxed. One cell's values scatter about the glass's. Springs kept the hot anions from pairing. So fast a quench leaves more disorder than a real glass has, and the composition may really crystallise or unmix. VASP then calculated the cells in r²SCAN+rVV10 at one k-point, without spin. A cell counts as relaxed if no force is over 0.15 eV/Å. A learned potential proposes how the ions follow a strain or a field, and directions in which it slides are pinned. That can leave one cell's modulus a fifth too high. The moduli are Voigt's averages, an upper bound. Neighbours are counted within 1.32 times the cation's usual distance to its three nearest anions, and their means are over the cations. The mean bond length averages each kind of bond's median. The formation energy is from the elements' crystals and molecules, whose runs had their own cutoff and k-meshes, with no correction. The electrons' responses are plain r²SCAN's. The spectrum is of independent electrons on a finer mesh, with the empty bands raised by HSE06's shift. Tauc's line is fitted where α is 30,000 to 200,000 per cm, and no gap is given where it ends well below the cells' lowest transitions. The index is at 633 nm, from ε∞ in a finite field, with that spectrum's dispersion.", "check_against_measurements": {"summary": "Against measurements on dense films and bulk glasses of oxides and oxynitrides, this method's mean error, and its root-mean-square error in a change, were: density 1% low and 5% (45 cases); Young's modulus 18% low and 21% (29 cases); index 1% high and 3% (34 cases); dielectric constant κ 3% low and 37% (76 cases); Tauc gap 13% low and 23% (31 cases, and 1 with no value). Over amorphous materials of all sorts, they were 1% high and 2% for 50 bond lengths, and 1% high and 13% for 53 coordination numbers. No formation energy or thermal conductivity was compared.", "properties": {"density": {"bar": "met", "least_change_taken_as_resolved": "12%"}, "Young's modulus": {"bar": "missed, with an error in a change of 21% (23% among films), against a bar of 11% and 64% for predicting no change", "least_change_taken_as_resolved": "26%"}, "refractive index": {"bar": "missed, with an error in a change of 4.1% among films, against a bar of 3.5% and 19% for predicting no change", "least_change_taken_as_resolved": "7%"}, "dielectric constant κ": {"bar": "missed, with an error in a change of 37% (45% among films), against a bar of 15% and 90% for predicting no change", "least_change_taken_as_resolved": "45%"}, "Tauc gap": {"bar": "missed, with an error in a change of 23%, against a bar of 9% and 39% for predicting no change", "least_change_taken_as_resolved": "26%"}, "mean bond length": {"bar": "missed, with an error in a change of 2.7% among films, against a bar of 2% and 22% for predicting no change", "least_change_taken_as_resolved": "4%"}, "mean coordination number": {"bar": "missed, with an error in a change of 13% (15% among films), against a bar of 10% and 69% for predicting no change", "least_change_taken_as_resolved": "17%"}}}, "atoms_in_the_cell": {"Ba": 11, "O": 63, "Si": 26}, "density_g_per_cm3": 3.514, "youngs_modulus_gpa": 63.499, "mean_coordination": 5.054, "mean_bond_length_angstrom": 2.153, "formation_energy_ev_per_atom": -3.12, "static_dielectric_constant": 6.895, "refractive_index": 1.607, "tauc_gap_ev": 6.455, "bulk_modulus_gpa": 42.257, "shear_modulus_gpa": 25.408, "electronic_dielectric_constant": 2.544, "hse06_gap_between_levels_at_gamma_ev": 5.514, "failures": [], "structure_from_the_learned_potential": {"cubic_cell_side_angstrom": 11.602, "positions_angstrom": {"Ba": [[8.06, 7.255, 10.328], [1.307, 10.476, 10.579], [4.617, 8.249, 7.358], [4.201, 7.761, 0.582], [7.471, 3.486, 11.552], [8.326, 10.26, 5.066], [0.176, 2.095, 6.721], [3.32, 3.611, 1.141], [0.72, 6.698, 1.133], [0.929, 10.184, 6.79], [8.246, 3.399, 4.026]], "O": [[1.741, 9.336, 4.128], [4.259, 5.117, 4.714], [8.695, 2.951, 7.478], [8.18, 6.102, 2.605], [8.198, 7.726, 5.493], [8.876, 2.244, 1.69], [2.145, 8.001, 6.383], [2.308, 0.944, 6.848], [5.169, 1.846, 11.063], [6.461, 6.134, 0.538], [9.42, 7.551, 7.986], [9.977, 9.859, 6.85], [0.057, 2.262, 3.676], [2.901, 5.57, 11.225], [4.934, 0.718, 1.702], [2.97, 5.821, 8.595], [3.994, 1.034, 8.952], [11.251, 9.229, 9.119], [8.398, 4.836, 9.4], [11.283, 0.13, 5.065], [11.148, 3.226, 10.476], [8.082, 0.422, 7.78], [4.265, 3.598, 9.261], [8.739, 5.391, 6.732], [10.438, 7.181, 3.21], [1.392, 11.587, 2.931], [10.515, 0.874, 0.051], [4.82, 0.001, 4.28], [3.328, 3.885, 6.808], [4.579, 10.702, 11.257], [2.238, 7.893, 10.281], [6.892, 1.53, 4.905], [10.758, 4.378, 8.158], [3.666, 10.142, 2.471], [1.498, 9.263, 1.431], [8.939, 1.87, 9.857], [1.99, 3.701, 4.563], [2.736, 0.982, 0.161], [6.508, 11.052, 9.583], [8.614, 9.727, 9.117], [5.707, 6.682, 3.065], [4.995, 0.826, 6.684], [9.739, 7.136, 0.694], [6.842, 9.451, 0.188], [5.49, 8.546, 9.879], [8.428, 8.804, 2.287], [11.391, 0.945, 9.099], [10.398, 0.221, 2.61], [11.151, 4.753, 4.213], [6.346, 10.279, 2.621], [1.026, 4.191, 2.059], [1.586, 3.608, 8.758], [8.384, 11.276, 1.182], [1.187, 6.777, 4.165], [6.532, 2.323, 8.93], [6.431, 4.181, 2.319], [3.722, 7.635, 4.348], [0.636, 5.71, 9.974], [3.456, 10.387, 7.782], [4.386, 2.537, 4.756], [3.324, 5.963, 2.316], [10.708, 6.829, 5.836], [6.749, 9.828, 7.145]], "Si": [[6.643, 5.754, 2.089], [5.356, 1.266, 5.175], [4.999, 2.151, 9.449], [4.935, 11.101, 2.78], [4.216, 6.288, 3.58], [2.186, 7.917, 4.823], [3.642, 0.341, 7.486], [2.016, 10.088, 2.691], [9.097, 4.478, 8.028], [0.207, 4.255, 9.405], [7.46, 10.592, 8.317], [4.256, 0.626, 0.202], [2.217, 6.338, 9.99], [7.544, 9.966, 1.555], [11.231, 6.392, 4.403], [8.036, 1.855, 8.487], [9.173, 6.979, 6.453], [10.565, 1.674, 10.224], [3.059, 4.214, 8.351], [9.175, 7.318, 2.162], [5.843, 9.942, 10.539], [3.486, 3.786, 5.201], [0.028, 0.606, 3.601], [9.925, 9.138, 8.265], [9.536, 0.833, 1.38], [0.701, 3.751, 3.526]]}}, "structure_relaxed_by_dft": {"cubic_cell_side_angstrom": 11.536, "positions_angstrom": {"Ba": [[7.976, 7.214, 10.258], [1.324, 10.451, 10.535], [4.57, 8.187, 7.314], [4.172, 7.753, 0.571], [7.459, 3.491, 11.478], [8.283, 10.236, 5.009], [0.211, 2.136, 6.648], [3.385, 3.641, 1.179], [0.725, 6.655, 1.122], [0.91, 10.15, 6.802], [8.171, 3.379, 4.002]], "O": [[1.715, 9.267, 4.134], [4.272, 5.069, 4.665], [8.647, 2.925, 7.388], [8.133, 6.006, 2.596], [8.142, 7.688, 5.401], [8.825, 2.22, 1.688], [2.077, 7.943, 6.412], [2.332, 0.957, 6.746], [5.153, 1.85, 11.024], [6.406, 6.121, 0.536], [9.319, 7.492, 7.936], [9.907, 9.773, 6.803], [0.047, 2.233, 3.646], [2.877, 5.563, 11.148], [4.917, 0.703, 1.735], [2.972, 5.83, 8.522], [3.921, 1.082, 8.92], [11.166, 9.165, 9.095], [8.317, 4.806, 9.311], [11.177, 0.129, 5.06], [11.079, 3.234, 10.405], [8.034, 0.406, 7.697], [4.272, 3.631, 9.226], [8.652, 5.354, 6.64], [10.388, 7.11, 3.189], [1.407, 11.521, 2.953], [10.478, 0.871, 0.039], [4.776, 11.479, 4.311], [3.343, 3.862, 6.768], [4.521, 10.662, 11.193], [2.254, 7.907, 10.194], [6.909, 1.416, 4.87], [10.688, 4.38, 8.081], [3.649, 10.042, 2.474], [1.462, 9.212, 1.429], [8.898, 1.855, 9.777], [2.019, 3.633, 4.509], [2.711, 1.031, 0.215], [6.441, 11.015, 9.507], [8.535, 9.67, 9.07], [5.692, 6.693, 3.065], [5.019, 0.819, 6.702], [9.676, 7.02, 0.67], [6.768, 9.394, 0.175], [5.435, 8.502, 9.793], [8.383, 8.715, 2.247], [11.358, 0.954, 9.015], [10.347, 0.17, 2.581], [11.101, 4.692, 4.219], [6.325, 10.199, 2.627], [1.032, 4.169, 2.028], [1.584, 3.612, 8.697], [8.342, 11.19, 1.138], [1.201, 6.707, 4.169], [6.496, 2.313, 8.866], [6.308, 4.154, 2.304], [3.715, 7.598, 4.426], [0.626, 5.729, 9.886], [3.435, 10.34, 7.79], [4.432, 2.497, 4.743], [3.295, 6.007, 2.323], [10.646, 6.787, 5.817], [6.689, 9.747, 7.078]], "Si": [[6.58, 5.723, 2.086], [5.367, 1.207, 5.174], [4.97, 2.164, 9.411], [4.91, 11.007, 2.8], [4.204, 6.29, 3.59], [2.159, 7.862, 4.853], [3.63, 0.353, 7.46], [1.998, 10.014, 2.696], [9.028, 4.455, 7.941], [0.203, 4.267, 9.333], [7.392, 10.526, 8.247], [4.226, 0.647, 0.236], [2.209, 6.35, 9.912], [7.5, 9.887, 1.534], [11.176, 6.333, 4.393], [7.991, 1.835, 8.409], [9.096, 6.947, 6.389], [10.523, 1.673, 10.146], [3.062, 4.219, 8.304], [9.122, 7.229, 2.143], [5.776, 9.9, 10.458], [3.508, 3.737, 5.165], [0.019, 0.581, 3.592], [9.848, 9.07, 8.227], [9.491, 0.81, 1.361], [0.711, 3.708, 3.492]]}}, "run_times": ["melt and quench on the learned potential PET-MAD-S 1.6 (with VASP's single points, to correct its pressure), 6 runs (98 to 100 atoms): 3,159 to 8,072 s each on 4 vCPUs (AMD EPYC, Intel Xeon).", "r²SCAN+rVV10 relaxation in VASP, 6 runs (98 to 100 atoms): 352 to 907 s each on 16 vCPUs (AMD EPYC, Intel Xeon).", "r²SCAN response to a field in VASP, 4 runs (98 to 100 atoms): 1,068 to 2,280 s each on 16 vCPUs (AMD EPYC).", "r²SCAN+rVV10 force constants in VASP, 4 runs (98 to 100 atoms): 402 to 1,012 s each on 16 vCPUs (AMD EPYC, Intel Xeon).", "r²SCAN+rVV10 elastic constants in VASP, 6 runs (98 to 100 atoms): 745 to 1,351 s each on 16 vCPUs (AMD EPYC, Intel Xeon).", "HSE06 levels in VASP, 4 runs (98 to 100 atoms): 224 to 255 s each on 16 vCPUs (AMD EPYC).", "r²SCAN optical spectrum in VASP, 4 runs (98 to 100 atoms): 667 to 1,418 s each on 16 vCPUs (AMD EPYC)."]}